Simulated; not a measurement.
{"formula": "Sr3Ni2O5", "space_group": "Immm", "property": "refractive index and optical absorption", "method": {"name": "r²SCAN+U by independent particles, moved to HSE06's gap, without excitons, local fields, phonons or spin–orbit coupling", "program": "dft"}, "notes": ["The onsets share the error of HSE06's gap. In our tests on eight compounds of Cr, Fe, Co or Ni without moments, HSE06's gap was always wider than the measured one, by 0.5 to 2.3 eV, about as much as it lay above plain r²SCAN's.", "The remaining notes are on the crystal's structure and ground state.", "In a compound of low-spin Fe, Co or Ni without moments, the gap in r²SCAN+U can be too wide as well as too narrow."], "caution": "Some of these results are doubtful; see the notes after them.", "values": {"refractive_index_at_long_wavelengths": 2.1, "electronic_permittivity": 4.4, "refractive_index_at_589_nm": 2.2, "refractive_index_at_589_nm_by_polarisation": {"along a": 2.03, "along b": 2.29, "along c": 2.28}, "birefringence_at_long_wavelengths": 0.19, "birefringence_at_589_nm": 0.26, "abbe_number": null, "onset_of_direct_absorption_at_1_per_μm_eV": 2.72, "onset_above_band_gap_eV": 0.4, "onset_of_direct_absorption_at_10_per_μm_eV": 3.5, "direct_absorption_at_589_nm_per_μm": 0, "efficiency_of_an_ideal_solar_cell_0.5_μm_thick_by_direct_absorption_percent": 7.4}, "structure": {"cell": {"a": 3.545, "b": 3.801, "c": 20.118}, "sites": [["Sr", "2a", 0, 0, 0], ["Sr", "4i", 0, 0, 0.1849], ["Ni", "4i", 0, 0, 0.4043], ["O", "2c", 0.5, 0.5, 0], ["O", "4i", 0, 0, 0.3104], ["O", "4j", 0.5, 0, 0.0951]], "relaxed_in": "r²SCAN+U (U = 2.4 eV on Ni)", "starting_structure": "a calculated one from the Open Quantum Materials Database"}, "ground_state": {"method": "r²SCAN+U", "program": "dft", "energy_above_hull_meV_per_atom": 96, "magnetic_order": "none"}, "notes_on_the_results": {"notes": ["The shift to HSE06's gap, of 1.44 eV, is probably set by d or f levels. It would then be false for the other transitions, and this spectrum far from the real one.", "Every transition is moved up by 1.44 eV, which makes the least direct gap 2.34 eV, as in HSE06. That is also its band gap, to within 0.02 eV.", "The transition across r²SCAN+U's least direct gap, at Γ, is forbidden or nearly so: its Kane energy 2|p|²/m is under 0.01 eV. No transition at that point up to 3.0 eV higher has a mean Kane energy of 1 eV.", "Direct absorption that is under 1 per μm, but can still matter in a thick piece, begins at the least direct gap of 2.34 eV.", "Some polarisation reaches 1 per μm at 2.69 eV, and at 3.52 eV all of them do, a spread of 0.83 eV. By axis, it is first reached at 3.52 eV along a, 2.69 eV along b and 3.28 eV along c.", "Up to 9 eV, the mean ε₂, smoothed, has peaks of 3.2 at 4.0 eV, 7.8 at 6.6 eV and 2.4 at 8.5 eV.", "The mean index rises by 0.1140 from 656 to 486 nm, for an Abbe number of 10.6, which doesn't count, since the crystal absorbs at or near those wavelengths.", "Sunlight (AM1.5G) offers 8.6 mA/cm² above the band gap of 2.33 eV, of which a film 500 nm thick on a mirror, with no reflection at its front, absorbs 4.0. With only the radiative loss of a perfect absorber with that gap, a film's efficiency would be 7.4%. That is as uncertain as the absorption near the edge.", "The shift exceeds the gap that it corrects, so the strength of the absorption near the edge is uncertain.", "If this gap lies between the filled and the empty d levels of Ni, HSE06 may overstate it, since in pyrite it sets such levels over 1 eV farther apart than GW does (Zhang and Jiang, 2021, Front. Chem. 9, 747972). The onsets would then be too high, and the index too low."], "on_the_method": {"known_error": "In our test on pyrite, in which so large a shift was set by d levels, this method put the edge of absorption over 1 eV too high."}}, "run_times": {"this_property": ["HSE06 single point with band energies (10 atoms, 144 k-points, bands at 4 k-points): 15 s on 16 vCPUs (AMD EPYC 9R45).", "r²SCAN+U single point with independent-particle optics, 2 runs (10 atoms, 288 k-points): 30 s (1 k-point for the optics, 39 empty bands) and 8.7 min (55 empty bands) on 4 vCPUs (AMD EPYC).", "Together these used 41 vCPU-minutes."]}}